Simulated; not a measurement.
{"formula": "Y4C2Se", "space_group": "R-3m", "property": "relaxed structure and formation energy", "method": {"name": "r²SCAN+rVV10", "program": "dft", "known_error": "On layered crystals in our tests, it missed measured formation enthalpies by 0.08 eV per atom and volumes by 1.9% on average. Its competing phases and elements may have used any of our builds. Put on one zero, their energies agreed within 0.13 meV per atom in nine of ten, but about one magnetic run in fifty ended in another state."}, "notes": ["A learned potential took the relaxation's first steps, and DFT finished it. No distortion of lower symmetry was looked for, except any that an order of spins or orbitals brings, so the crystal may be unstable against one.", "The hull is built from a list of measured and predicted phases of these elements, in the same method. Most of those were relaxed by a learned potential and then loosely by DFT, which in a few left the potential's cell as it was.", "In our tests the cohesive energies of 22 transition metals missed by 0.4 eV per atom on average, and a compound carries its elements' errors in proportion.", "The states at the Fermi level are averaged over about 0.1 eV.", "A label such as Y1 counts that element's sites, in the structure's order.", "Our list of phases has no other structure of this formula, so none was compared."], "caution": "Some of these results are doubtful; see the notes after them.", "structure": {"cell": {"a": 3.693, "c": 38.429}, "sites": [["Y", "6c", 0, 0, 0.1196], ["Y", "6c", 0, 0, 0.2831], ["C", "6c", 0, 0, 0.4199], ["Se", "3a", 0, 0, 0]], "relaxed_in": "r²SCAN+rVV10", "before_relaxation": {"source": "a calculated one from the Alexandria database", "space_group": "R-3m", "cell": {"a": 3.709, "c": 38.636}, "sites": [["Y", "6c", 0, 0, 0.1195], ["Y", "6c", 0, 0, 0.283], ["C", "6c", 0, 0, 0.4202], ["Se", "3a", 0, 0, 0]]}}, "values": {"formation_energy_eV_per_atom": -0.979, "energy_above_hull_meV_per_atom": 26, "cohesive_energy_eV_per_atom": 6.05, "band_gap_eV": 0.0, "states_at_fermi_level_per_eV_per_atom": 0.38, "unenhanced_sommerfeld_coefficient_mJ_per_K2_per_mol_of_atoms": 0.9, "density_g_per_cm3": 5.03, "volume_Å3_per_atom": 21.61, "magnetic_order": "none", "dimensions_of_bonding": 2, "is_polar": false, "nearest_neighbours_Å": {"Y–C": 2.48, "Y–Se": 2.88}, "neighbours": {"Y1": "3 C at 2.48 Å and 9 Y (3 at 3.41 and 6 at 3.69 Å)", "Y2": "3 C at 2.55 Å, 3 Se at 2.88 Å and 9 Y (3 at 3.41 and 6 at 3.69 Å) [YC₃Se₃ octahedron, angles 80 to 93°]", "C": "6 Y (3 at 2.48 and 3 at 2.55 Å)", "Se": "6 Y at 2.88 Å"}, "lowest_mixture_of_other_formulas": [{"formula": "Y2CSe", "space_group": "R-3m", "share_of_atoms": 0.571, "formation_energy_eV_per_atom": -1.438, "structure_is_from": "Alexandria"}, {"formula": "Y2C", "space_group": "R-3m", "share_of_atoms": 0.429, "formation_energy_eV_per_atom": -0.428, "structure_is_from": "the Materials Project"}], "energy_above_that_mixture_meV_per_atom": 26}, "notes_on_the_results": {"notes": ["In a separate calculation of its elastic constants at 0 K, a strain lowered the structure's energy, so it came out mechanically unstable. These values are for it undistorted.", "Through its 3 C, Y1 shares edges with 3 Y, and corners with 9 Y (Y–C–Y 96 to 177°). Through its 3 C and 3 Se, Y2 shares edges with 12 Y, and corners with 6 Y (Y–C/Se–Y 177 to 180°).", "The strongest bonds, judged by their lengths, form layers, and the shortest contact between those is Y–Y at 4.20 Å.", "The formation energy is relative to hcp Y (ferromagnetic in r²SCAN+rVV10, unlike the real metal; the moments lower that metal by about 40 meV per Y atom), graphite and trigonal Se.", "The relaxed crystal is itself among the listed phases, one from Alexandria.", "No lower state came from starting with parallel spins."]}, "run_times": {"relaxation_and_ground_state": ["The learned potential PET-MAD, first guess at the structure, which DFT may not use (7 atoms): 9 s on 4 vCPUs (AMD EPYC).", "r²SCAN+rVV10 single point, 5 runs (7 atoms): from 6 s (256 k-points, light settings) to 21 s (100 k-points, spin-polarised) on 4 vCPUs (AMD EPYC), summing to 61 s.", "r²SCAN+rVV10 relaxation (7 atoms, 256 k-points, 5 steps): 7 s on 16 vCPUs (AMD EPYC).", "r²SCAN+rVV10 single point with band energies (7 atoms, 289 k-points, bands at 160 k-points): 9 s on 16 vCPUs (AMD EPYC).", "Together these used 8.9 vCPU-minutes."]}}